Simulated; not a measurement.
{"film": "amorphous In–Zn oxide (In:Zn = 1:3)", "defect": "an oxygen vacancy", "series": "Oxygen vacancies in amorphous In–Zn oxide (In:Zn = 1:3), from site to site", "method": "Plane-wave PAW DFT in our DFT code, at the one k-point (¼, ¼, ¼) and at the film's own fixed lattice. r²SCAN found the structures, with the middle of a smooth cutoff at 330 eV in the searches and then at 540 eV. HSE06, DD-PBE0 and HISS are single points at those structures, at 510 eV. DD-PBE0 has 1/ε∞ = 0.252 of exact exchange, by the film's calculated ε∞, and HISS is a double range-separated hybrid. An even number of electrons was relaxed without spin, and then tested for a lower magnetic state in r²SCAN, but in the hybrids only at saddles with a narrow gap. \"HSE06, relaxed\" is no single point, but has each structure converged again in HSE06. At each charge DFT relaxed starting structures about the site, and for a full shell that stayed there a learned potential proposed more. The lowest form at the site was taken, which needn't be the lowest in the cell. Where hops were searched, it then settled, step by step, into any lower minimum that it reaches with its electrons kept, either over less than 0.2 eV or, if that minimum is no hop away, by a way no higher than its lowest hop. Values are for the settled form unless they say otherwise. A vacancy lies at that O site of the perfect film which is left over when all O are matched to those by the least movement, so it can move while trapped electrons stay on some of the same metals. An ionised one often settles at another site, and its main level then includes that move. Annealing, which wasn't done, would let an ionised one find lower sites and the glass close up further about it, and so raise its levels. A formation energy has the Fermi level at the conduction edge, counts O from ½O₂ and H from ½H₂ at rest, and has Kumagai and Oba's correction for a charge's images. A level (q/q′) is the Fermi level at which those charges tie. Levels are counted from the same method's conduction edge in the perfect cell, with its atoms at rest, so a negative one is in the gap and a positive one in the band. That edge is at Γ, from a 2×2×2 mesh. Electrons that spread over more than a quarter of the atoms are the band's, and give no value. Atoms' shares and charges, lengths and harmonic wavenumbers are r²SCAN's. A free energy adds the ideal gas and three modes for each atom that comes or goes, and no other change in the film's vibrations or edges. To see whether the glass itself had relaxed, each full shell's form was undone, with any missing O put back in the best of up to 25 holes. A form one hop away wasn't, and may include such a gain. It's the end of one of the lowest few hops, and others may end lower. In, Ga and Zn count as bonded to O within 2.65, 2.35 and 2.5 Å, and to H within 2.45, 2.2 and 2.25. A bond to O is broken or made if it passes that by 0.15 Å on both sides. Coordinates are in Å from the O, the vacant site, the H or the middle of two H.", "film's_making": "The film is modelled by 7 cubic, periodic and stoichiometric cells of 153 atoms, with no surface and no hydrogen of their own. A learned potential cooled each from a melt, at 30 K/ps from 1,900 to 700 K, at no pressure. Most compositions were cooled more slowly, but those like this one then tend to crystallise. 3 more of this film's cells were dropped for beginning to crystallise. r²SCAN relaxed the cells to zero pressure, though a cube keeps a shear stress of about 1 GPa, and aged them: it put a vacancy (neutral, and +2) or a proton at each O, or a hydride beside each metal atom, relaxed, undid that and relaxed again, and kept any form that was over 0.04 eV lower with no O–O or metal–metal bond. A wider search can still find lower ones. A sputtered or ALD film isn't made so, and its structure may differ.", "known_errors": "At 34 sites r²SCAN's search was repeated with twice the effort and another seed. Of their 60 forms, 49 kept their energy within 0.05 eV. Seven came out lower, by up to 0.4 eV (about 30% of r²SCAN's gap), and four higher, by up to 0.75. Forms in five compositions were relaxed again in cells eight times as large, in r²SCAN at the lower cutoff and with no new search. Some bare vacancies then gave their electrons to the band, and fell by 0.4 to 1.5 eV (30% of r²SCAN's gap or more), so the small cell can hold forms that a film wouldn't. They were all three neutral ones whose filled level lay within 0.3 eV of the conduction edge, three of 13 from there to 0.7, and seven of nine at +1 within 0.6, but none of 13 deeper forms. With electrons kept at the defect, 39 levels moved by 0.05 eV (root mean square; 4% of that gap), and 81 formation energies by 0.06, but 20 others, in which more than five atoms move over 0.5 Å, by 0.18 (15%). At the same structures, 16 r²SCAN levels differed in VASP by 0.04 eV, and 40 formation energies by 0.07 (root mean squares; 3 and 5% of the gap). From each method's conduction edge, 29 levels lay on average 0.57 eV higher in r²SCAN than in the RPA with G₀W₀'s edge, and 0.40 higher in HSE06 (19 and 14% of G₀W₀'s gap). DD-PBE0's and HISS's differed from the RPA's by 2 and 5% of it (root mean squares), though their gaps are 17% wider. Where the ionised vacancy barely stays at its site, how far it settles depends on the search. ", "lab_check": "We found no measured thermodynamic level or formation energy of this defect in an amorphous film, so those and their trends with composition are unchecked. In crystalline ZnO, each method makes the vacancy deep, with no stable +1 charge, as is observed. Its filled level's depth there was 32% (1.0 eV) less than its absorption peak's energy in HSE06, which misses our bar of 0.8 eV, and 9 to 11% less in DD-PBE0 and HISS. With no bar set, 53 neutral vacancies' filled levels in amorphous InGaZnO₄ were compared with the mean optical depths of states in two sorts of transistor, which were put down to vacancies only by comparison with DFT. On average HSE06's were 17 and 31% too shallow, DD-PBE0's 36 and 13% too deep, and HISS's within 15%. HSE06's gap of amorphous InGaZnO₄ is 21% under measured ones, and DD-PBE0's and HISS's are 8 to 9% over.", "cell": {"atoms": "In18 Zn54 O81", "side_Å": 12.42, "film's_density_g/cm³": 6.03}, "site": "cell 7, site 83 (InZn3), an O that was chosen at random, apart from its cell's others", "that_O_in_the_perfect_film": {"its_metals_(and_how_many_O_each_has)": "Zn at 1.95 Å (4 O), Zn at 2.02 Å (4 O), Zn at 2.10 Å (4 O), In at 2.14 Å (5 O)", "Bader_charge_e": -1.31, "electron's_potential_energy_over_the_mean_at_O_eV": 0.35, "atoms_within_3.5_Å_xyz": "O 0.00 0.00 0.00; Zn 1.43 1.00 0.86; Zn -0.37 -1.62 -1.14; Zn 0.64 0.94 -1.76; In -2.05 0.37 0.48; O -2.27 -1.35 -0.79; O 2.15 1.64 -0.79; Zn 1.72 -2.01 1.06; O 0.28 -0.73 -2.77; O -1.73 2.45 0.43; O -1.73 0.41 2.54; O 0.62 -3.05 -0.30; O 2.46 -0.31 1.92; O -0.88 1.81 -2.65; O 1.15 2.13 2.45; O 0.42 -2.30 2.56"}, "cell's_gap_eV": {"r²SCAN": 0.84, "HSE06": 1.93, "DD-PBE0": 2.64, "HISS": 2.81, "HSE06, relaxed": 1.99}, "calculated_static_permittivity_in_the_correction": 13.3, "charges": [{"charge": "+2", "starting_structures": "28", "film's_change": {"furthest_move": "Zn by 0.80 Å", "move_over_0.5_Å": "2 Zn and 1 O", "bonds_broken": "1 Zn–O", "bonds_made": "3 Zn–O"}, "atoms_within_3.5_Å_xyz": "Zn 1.84 1.18 0.89; In -2.29 0.33 0.59; Zn 0.83 1.05 -2.13; O -2.20 -1.23 -0.76; Zn -0.66 -1.92 -1.73; O 2.13 1.53 -0.86; Zn 1.68 -2.10 1.02; O -1.68 2.32 0.50; O 0.29 -0.64 -2.85; O 0.51 -2.90 -0.45; O 2.37 -0.35 1.90; O -1.69 0.33 2.55; O -0.86 1.88 -2.58; O 1.19 2.12 2.43; O 0.42 -2.33 2.56", "formation_energy_eV": {"r²SCAN": 2.76, "HSE06": 2.95, "DD-PBE0": 3.59, "HISS": 3.93, "HSE06, relaxed": 3.01}, "of_which_the_images'_correction_in_r²SCAN_eV": 0.47}, {"charge": "+1", "starting_structures": "4, of which 4 gave electrons to the conduction band", "no_form": "r²SCAN found none here, and the hybrids weren't tried."}, {"charge": "0", "starting_structures": "39, of which 14 gave electrons to the conduction band", "trapped_electrons": {"of_the_highest_filled_level": "Zn with 3 O has 16% (and gains 0.43 e), Zn with 3 O has 14% (and gains 0.43 e), In with 4 O has 6% (and gains 0.25 e)", "closest_of_those_metals": "Zn–Zn at 2.80 Å, against 3.76 in the perfect film"}, "film's_change": {"furthest_move": "Zn by 0.54 Å", "move_over_0.5_Å": "1 Zn"}, "atoms_within_3.5_Å_xyz": "Zn -0.16 -1.24 -0.78; Zn 1.12 0.74 0.73; In -2.03 0.42 0.51; Zn 0.77 1.08 -2.07; O -2.16 -1.26 -0.80; O 2.05 1.61 -0.74; O 0.34 -0.73 -2.66; Zn 1.78 -2.09 1.11; O -1.73 2.48 0.39; O 0.61 -2.97 -0.27; O 2.44 -0.32 1.86; O -1.73 0.41 2.57; O 1.11 2.06 2.32; O -0.93 1.78 -2.70", "trapped_electrons'_Kohn–Sham_level_eV": {"r²SCAN": -0.19, "HSE06": -0.72, "DD-PBE0": -1.38, "HISS": -1.14, "HSE06, relaxed": -0.72}, "formation_energy_eV": {"r²SCAN": 3.74, "HSE06": 3.57, "DD-PBE0": 3.59, "HISS": 4.09, "HSE06, relaxed": 3.56}}], "level_(+2/0)_from_the_conduction_edge_eV": {"r²SCAN": 0.49, "HSE06": 0.31, "DD-PBE0": 0.0, "HISS": 0.08, "HSE06, relaxed": 0.27}, "stable_charge_at_the_conduction_edge,_before_any_hop": {"r²SCAN": "+2", "HSE06": "+2", "DD-PBE0": "+2", "HISS": "+2", "HSE06, relaxed": "+2"}, "those_methods_agree_on_it": true, "notes": ["At charge 0, in r²SCAN, the highest filled level lies over the conduction edge or within 0.3 eV of it, so in a larger cell the band may take its electrons.", "At charge 0, r²SCAN's search found a way under 0.2 eV high on which it gives electrons to the conduction band."], "note_on_the_runs": "A run of rough relaxations has up to four, with the time of all and the steps of the longest.", "run_times": ["rough r²SCAN relaxations of a search, in our DFT code, 22 runs (152 to 153 atoms): 65 to 348 s each on 8 vCPUs (AMD EPYC).", "relaxations with a learned potential, and not DFT, 2 runs (152 atoms): 6 to 7 s each on one shared H100.", "r²SCAN relaxation and single point, in our DFT code, 3 runs (152 to 153 atoms): 184 to 296 s each on 8 vCPUs (AMD EPYC).", "single points in HSE06, DD-PBE0, HISS, with the search for lower states, in our DFT code, 3 runs (152 to 153 atoms): 36 to 51 s each on one H200.", "HSE06 relaxation and single point, in our DFT code, 3 runs (152 to 153 atoms): 19 to 32 s each on one H200.", "rough r²SCAN relaxations of a search, in our DFT code (152 atoms): 262 s on 4 vCPUs (AMD EPYC).", "the molecule O₂ in each method, in our DFT code (2 atoms): 72 s on one H200.", "r²SCAN force constants by finite differences, in our DFT code (153 atoms): 222 s on 8 vCPUs (AMD EPYC).", "rough r²SCAN relaxations of a search, in our DFT code (153 atoms): 7 s on one H200.", "r²SCAN relaxation and single point, in our DFT code (153 atoms): 12 s on one H200.", "single points in r²SCAN, HSE06, DD-PBE0, HISS, with the search for lower states, in our DFT code (153 atoms): 113 s on one H200.", "single points in HSE06, with the search for lower states, in our DFT code (153 atoms): 38 s on one H200."]}